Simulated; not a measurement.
{"formula": "Li13P4N10Cl3", "space_group": "Fm-3m", "property": "elastic stiffness", "method": {"name": "r²SCAN, from the stresses under strains of about 1% with the atoms relaxed, at 0 K", "program": "dft", "known_error": "In our tests of r²SCAN on semiconductors and insulators without moments, the bulk modulus was typically 6% from the measured one (167 crystals), and the shear modulus 4%, mostly too high (57)."}, "notes": ["The constants are the independent ones, in Voigt's notation.", "The first three moduli are a polycrystal's, as Hill's means of Reuss's and Voigt's bounds, and they give the sound speeds and the Debye temperature. The hydrostatic bulk modulus is a single crystal's, in the limit of zero pressure. The minimum conductivity is Cahill's estimate of what vibrations alone would carry in the same solid fully disordered, at high temperature, and isn't the crystal's.", "An elastically stable crystal can still have unstable vibrations.", "The remaining notes are on the crystal's structure and ground state.", "The gap in r²SCAN is typically 20 to 30% too narrow, by our tests."], "caution": "Some of these results are doubtful; see the notes after them.", "values": {"bulk_modulus_GPa": 72.6, "shear_modulus_GPa": 41.2, "young_modulus_GPa": 104, "poisson_ratio": 0.26, "elastically_stable": true, "elastic_constants_GPa": {"C11": 182, "C12": 17.9, "C44": 24.9}, "density_g_per_cm3": 2.3, "hydrostatic_bulk_modulus_GPa": 72.6, "bulk_modulus_bounds_GPa": [72.6, 72.6], "shear_modulus_bounds_GPa": [34.5, 47.8], "universal_anisotropy_index": 1.9, "bulk_over_shear_modulus": 1.76, "young_moduli_along_x_y_z_GPa": [179, 179, 179], "linear_compressibilities_along_x_y_z_per_TPa": [4.59, 4.59, 4.59], "longitudinal_sound_speed_km_per_s": 7.44, "transverse_sound_speed_km_per_s": 4.23, "mean_sound_speed_km_per_s": 4.7, "debye_temperature_K": 628, "minimum_lattice_thermal_conductivity_W_per_m_K": 1.8}, "structure": {"cell": {"a": 13.852}, "sites": [["Li", "24e", 0.144, 0, 0], ["Li", "32f", 0.3718, 0.3718, 0.3718], ["Li", "48h", 0, 0.1821, 0.1821], ["P", "32f", 0.1776, 0.1776, 0.1776], ["N", "32f", 0.1123, 0.1123, 0.1123], ["N", "48g", 0.1133, 0.25, 0.25], ["Cl", "24e", 0.3162, 0, 0]], "relaxed_in": "r²SCAN", "starting_structure": "a measured one from the Crystallography Open Database"}, "ground_state": {"method": "r²SCAN", "program": "dft", "energy_above_hull_meV_per_atom": 0, "magnetic_order": "none"}, "notes_on_the_results": {"notes": ["The crystal is so anisotropic that its polycrystal's shear modulus, and what follows from that, is only a rough guide."]}, "run_times": {"this_property": ["r²SCAN relaxation in a fixed cell for the elastic constants, 3 runs (60 atoms, 3×3×3 k-mesh): from 18 s (1 step) to 34 s (6 steps) on 16 vCPUs, summing to 80 s."]}}